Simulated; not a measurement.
{"formula": "CsUTiSe5", "space_group": "Pmma", "property": "magnetic ground state among collinear orders", "method": {"name": "r²SCAN+rVV10", "program": "dft", "known_error": "On compounds of Ce, Yb and the actinides in our tests, it told rightly whether a magnet has a net moment or is an antiferromagnet in 29 of 41, and gave moments to 30 of 43 that have no magnetic order. Its competing phases and elements may have used any of our builds. Put on one zero, their energies agreed within 0.13 meV per atom in nine of ten, but about one magnetic run in fifty ended in another state."}, "notes": ["The moments are spins alone, and a site's is that within a sphere whose radius is about 0.4 of its atom's shortest bond.", "A label such as Se1 counts that element's sites, in the structure's order.", "The values with spin–orbit coupling rest on a further run, with no atom moved and the spins started along c. All the others leave it out. A small change in an actinide's spin doesn't show that the coupling matters little.", "The polarisation is averaged over about 0.1 eV.", "A partly filled 5f shell has several states in r²SCAN, and a calculation can end in one that is up to 0.1 eV per atom above the lowest, with another gap and another ranking of the magnetic orders.", "The moments on uranium are the spins alone, without the orbital moment, which opposes the spin and is usually as large or larger. The real moments on uranium, and their order, may be quite different, or they may vanish.", "r²SCAN puts the filled 5f levels of uranium too high and the empty ones too low, which can close a gap, and then makes its magnetic order and spin polarisation unreliable.", "r²SCAN+rVV10 can give a metal moments that are too large, or that the real one lacks, and can choose the wrong order."], "caution": "Some of these results are doubtful; see the notes after them.", "values": {"magnetic_order": "ferromagnetic", "kind_of_order_is_decided_in_this_method": false, "net_moment_μB_per_formula_unit": 1.98, "magnetisation_T": 0.11, "site_moments_μB": {"U": 1.95, "Ti": 0.15, "Se1": -0.05, "Se2": -0.07, "Se3": -0.06}, "spin_polarisation_at_fermi_level_percent": 60, "with_spin_orbit": {"sizes_of_spin_moments_μB": {"U": 1.75, "Ti": 0.11}, "net_spin_moment_μB_per_formula_unit": 1.85}, "without_it_on_the_same_k_points": {"sizes_of_spin_moments_μB": {"U": 2.0, "Ti": 0.15}, "net_spin_moment_μB_per_formula_unit": 2.25}, "list_of_orders": [{"order": "spins opposed in none of the U–U pairs at 4.32 Å, none at 5.70 Å, none at 7.16 Å and all at 7.83 Å", "energy_meV_per_magnetic_atom": -0.1}, {"order": "parallel spins", "energy_meV_per_magnetic_atom": 0}, {"order": "spins opposed in all of the U–U pairs at 4.32 Å, none at 5.70 Å, none at 7.16 Å and all at 7.83 Å", "energy_meV_per_magnetic_atom": 30}, {"order": "spins opposed in half of the U–U pairs at 4.32 Å, all at 5.70 Å, half at 7.16 Å and all at 7.83 Å", "energy_meV_per_magnetic_atom": 31}]}, "structure": {"cell": {"a": 5.726, "b": 7.821, "c": 9.791}, "sites": [["Cs", "2e", 0.25, 0, 0.2143], ["U", "2f", 0.25, 0.5, 0.6635], ["Ti", "2b", 0, 0.5, 0], ["Se", "2f", 0.25, 0.5, 0.2168], ["Se", "4h", 0, 0.254, 0.5], ["Se", "4k", 0.25, 0.2659, 0.889]], "relaxed_in": "r²SCAN+rVV10", "starting_structure": "a calculated one, made by putting other elements into a structure from the Materials Project or the Crystallography Open Database and relaxing it with the learned potential PET-OMat"}, "ground_state": {"method": "r²SCAN+rVV10", "program": "dft", "energy_above_hull_meV_per_atom": 1}, "notes_on_the_results": {"notes": ["By their coarse meshes of k-points, the list's energies can be several meV off.", "The magnetic order is undecided, since the lowest states are too close to rank with confidence. One of them has opposed spins and no net moment, and the values are for another. The pairs that Se bridges at over 140° are Ti–Se–U at 5.41 Å (146°).", "No state is clearly lower than this one, of those found from 11 collinear starts. The list's distances and energies, per U, are from rougher runs with fewer k-points, on the structure relaxed from parallel spins. With the two compared states relaxed and with the full k-points, the best other state lies 0.1 meV per U lower. That is so slight that parallel spins are shown by convention. The list leaves out further states, from +31 up."]}}